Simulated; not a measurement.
{"formula": "MnO(OH)", "space_group": "Pnma", "property": "magnetic ground state among collinear orders", "method": {"name": "r²SCAN+U (U = 1.7 eV on Mn)", "program": "dft", "known_error": "On oxides and halides with a U in our tests, it told rightly whether a magnet has a net moment or is an antiferromagnet in 158 of 184, missed measured ordered moments by 0.3 μB on average, and gave an order to 10 of 11 that really have none. Its competing phases and elements may have used one too. Put on one zero, their energies agreed within 0.13 meV per atom in nine of ten, but about one magnetic run in fifty ended in another state."}, "notes": ["The moments are spins alone, and a site's is that within a sphere whose radius is about 0.4 of its atom's shortest bond.", "A label such as O1 counts that element's sites, in the structure's order.", "In our tests on oxides, the gap in r²SCAN with a U missed measured ones by 0.5 eV on average, and was about as often too wide as too narrow."], "caution": "Some of these results are doubtful; see the notes after them.", "values": {"magnetic_order": "antiferromagnetic", "kind_of_order_is_decided_in_this_method": true, "net_moment_μB_per_formula_unit": 0.0, "site_moments_μB": {"Mn": [3.31, -3.31], "O1": [0.04, -0.04]}, "list_of_orders": [{"order": "spins opposed in all of the Mn–Mn pairs at 2.90 Å, none at 4.57 Å and all at 5.66 Å", "energy_meV_per_magnetic_atom": -30}, {"order": "the ground state's order (spins opposed in all of the Mn–Mn pairs at 2.90 Å, all at 4.57 Å and none at 5.66 Å)", "energy_meV_per_magnetic_atom": -30}, {"order": "spins opposed in all of the Mn–Mn pairs at 2.90 Å, none at 4.57 Å and half at 5.66 Å", "energy_meV_per_magnetic_atom": -30}, {"order": "spins opposed in all of the Mn–Mn pairs at 2.90 Å, none at 4.57 Å and none at 5.66 Å", "energy_meV_per_magnetic_atom": -30}, {"order": "parallel spins", "energy_meV_per_magnetic_atom": 0}]}, "structure": {"cell": {"a": 10.763, "b": 2.882, "c": 4.565}, "sites": [["Mn", "4c", 0.1408, 0.25, 0.0531], ["O", "4c", 0.3132, 0.25, 0.8022], ["O", "4c", 0.4284, 0.25, 0.3075], ["H", "4c", 0.3934, 0.25, 0.1034]], "relaxed_in": "r²SCAN+U (U = 1.7 eV on Mn)", "starting_structure": "a measured one from the Crystallography Open Database"}, "ground_state": {"method": "r²SCAN+U", "program": "dft", "energy_above_hull_meV_per_atom": 0}, "notes_on_the_results": {"notes": ["By their coarse meshes of k-points, the list's energies can be several meV off.", "Spins are opposed in all of the Mn–Mn pairs at 2.88 Å and in half at 3.39 Å. The spins form (011) layers 1.0 to 1.5 Å apart, two up and two down.", "This is the lowest state found from 13 collinear starts. The list's distances and energies, per Mn, are from rougher runs with fewer k-points, on the structure relaxed from parallel spins. With the two compared states relaxed and with the full k-points, this state lies 33 meV per Mn below parallel spins. The list leaves out further states, from −30 up.", "In its magnetic order, a distortion strains the crystal by up to 0.4%, which is averaged out in the structure that is given.", "The electrons with a U may settle in several states, and this is the lowest that a search found in this cell."]}}